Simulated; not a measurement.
{"series": "Permittivity and gap: a (hkl) superlattice of rutile TiO₂ and HfO₂, with 7 and 1 planes of cations in turn, stress-free", "what_changes": "the layers' plane", "about": "These values are gathered from the members' own records, and the series may have further members that aren't given here. A pair of members is compared in the methods that have both. The methods disagree on it if two put it in opposite orders, each by more than any stated margin, and it's otherwise too close to tell if one is within that margin. Signs are counted likewise. A percentage is null where the mean size is within the margin. Agreement between methods doesn't show that they're right.", "quantities": [{"quantity": "1000 over the static permittivity normal to the layers", "methods_and_checks": ["DFT in VASP at 0 K, in small ordered cells, from structures that the learned potential PET-MAD proposed. Each functional has its own relaxations. A ferroelectric cell's permittivity is that of one frozen domain. So a dopant or strain that makes it more polar can lower it here, and yet raise it at room temperature, by bringing the Curie point nearer. No such permittivity has a check against measurements. Of the checks against measurements that bear on such cells, r²SCAN+rVV10 passed 1 and missed 2, as the members' records say. None was of a superlattice. Undoped rutile TiO₂ is much too soft here. Its permittivity in r²SCAN+rVV10 is about 270 along a and 440 along c, against a measured 90 and 167 at room temperature, and 115 and 251 at 4 K (Samara and Peercy). So it probably turns polar too readily with strain or dopants. In PBEsol even the stress-free crystal distorts, by its vibration at (½, ½, ¼), which the real one doesn't."], "members": [{"r²SCAN+rVV10": 3.9, "PBEsol": 3.0, "LDA": 4.3}, {"note": "By formal charges, its ions' shifts give a polarisation in µC/cm² of 0 in r²SCAN+rVV10, 16.2 in PBEsol and 0 in the LDA. Its own record lists a doubt.", "r²SCAN+rVV10": 7.2, "PBEsol": 8.6, "LDA": 8.1}]}, {"quantity": "1000 over the mean static permittivity", "methods_and_checks": ["DFT in VASP at 0 K, in small ordered cells, from structures that the learned potential PET-MAD proposed. Each functional has its own relaxations. A ferroelectric cell's permittivity is that of one frozen domain. So a dopant or strain that makes it more polar can lower it here, and yet raise it at room temperature, by bringing the Curie point nearer. No such permittivity has a check against measurements. Of the checks against measurements that bear on such cells, r²SCAN+rVV10 passed 1 and missed 2, as the members' records say. None was of a superlattice. Undoped rutile TiO₂ is much too soft here. Its permittivity in r²SCAN+rVV10 is about 270 along a and 440 along c, against a measured 90 and 167 at room temperature, and 115 and 251 at 4 K (Samara and Peercy). So it probably turns polar too readily with strain or dopants. In PBEsol even the stress-free crystal distorts, by its vibration at (½, ½, ¼), which the real one doesn't."], "members": [{"r²SCAN+rVV10": 5.3, "PBEsol": 4.5, "LDA": 5.8}, {"note": "By formal charges, its ions' shifts give a polarisation in µC/cm² of 0 in r²SCAN+rVV10, 16.2 in PBEsol and 0 in the LDA. Its own record lists a doubt.", "r²SCAN+rVV10": 0.5, "PBEsol": 6.4, "LDA": 2.5}]}, {"quantity": "the permittivity between fields of ±1 MV/cm normal to the layers", "methods_and_checks": ["DFT in VASP at 0 K, in small ordered cells, from structures that the learned potential PET-MAD proposed. Each functional has its own relaxations. Of the checks against measurements that bear on such cells, r²SCAN+rVV10 passed none and missed 1, as the members' records say. None was of a superlattice."], "members": [{"r²SCAN+rVV10": 214.0, "PBEsol": 249.0, "LDA": 206.0}, {"note": "Its own record lists a doubt.", "r²SCAN+rVV10": 132.0, "PBEsol": 120.0, "LDA": 119.0}]}, {"quantity": "the gap, in eV", "methods_and_checks": ["DFT in VASP at 0 K, in small ordered cells, from structures that the learned potential PET-MAD proposed. Each functional has its own relaxations, but for the hybrids and any G₀W₀, which are on the r²SCAN+rVV10 structures. Of the checks against measurements that bear on such cells, HSE06 passed 1 and missed none, as the members' records say. None was of a superlattice."], "members": [{"r²SCAN+rVV10": 2.36, "PBEsol": 2.01, "LDA": 1.95, "HSE06": 3.53, "dielectric-dependent hybrid": 3.24}, {"note": "Its own record lists a doubt.", "r²SCAN+rVV10": 2.28, "PBEsol": 2.0, "LDA": 1.91, "HSE06": 3.48, "dielectric-dependent hybrid": 3.13}]}]}